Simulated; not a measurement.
{"formula": "La6GeP2S3", "space_group": "C2/m", "property": "relaxed structure and formation energy", "method": {"name": "r²SCAN+rVV10", "program": "dft"}, "notes": ["A learned potential took the relaxation's first steps, and DFT finished it. No distortion of lower symmetry was looked for, except any that an order of spins or orbitals brings, so the crystal may be unstable against one.", "The hull is built from a list of measured and predicted phases of these elements, in the same method. Most of those were relaxed by a learned potential and then loosely by DFT, which in a few left the potential's cell as it was.", "The states at the Fermi level are averaged over about 0.1 eV.", "A label such as La1 counts that element's sites, in the structure's order.", "Our list of phases has no other structure of this formula, so none was compared."], "structure": {"cell": {"a": 18.487, "b": 4.251, "c": 8.48, "beta": 103.08}, "sites": [["La", "4i", 0.1665, 0, 0.0868], ["La", "4i", 0.168, 0, 0.5798], ["La", "4i", 0.4989, 0, 0.7491], ["Ge", "2a", 0, 0, 0], ["P", "4i", 0.3321, 0, 0.6649], ["S", "2c", 0, 0, 0.5], ["S", "4i", 0.333, 0, 0.168]], "relaxed_in": "r²SCAN+rVV10", "before_relaxation": {"source": "a calculated one from the Alexandria database", "space_group": "C2/m", "cell": {"a": 18.521, "b": 4.263, "c": 8.481, "beta": 103.02}, "sites": [["La", "4i", 0.1671, 0, 0.0872], ["La", "4i", 0.1682, 0, 0.5797], ["La", "4i", 0.4988, 0, 0.7481], ["Ge", "2a", 0, 0, 0], ["P", "4i", 0.3322, 0, 0.6649], ["S", "2c", 0, 0, 0.5], ["S", "4i", 0.3331, 0, 0.1681]]}}, "values": {"formation_energy_eV_per_atom": -2.046, "energy_above_hull_meV_per_atom": 11, "cohesive_energy_eV_per_atom": 5.86, "band_gap_eV": 0.0, "states_at_fermi_level_per_eV_per_atom": 0.32, "unenhanced_sommerfeld_coefficient_mJ_per_K2_per_mol_of_atoms": 0.75, "density_g_per_cm3": 5.44, "volume_Å3_per_atom": 27.05, "magnetic_order": "none", "dimensions_of_bonding": 3, "is_polar": false, "nearest_neighbours_Å": {"La–P": 2.96, "La–Ge": 3.0, "La–S": 3.0}, "neighbours": {"La1": "2 P at 2.99 Å, 1 Ge at 3.00 Å and 3 S (1 at 3.00 and 2 at 3.03 Å)", "La2": "3 P (1 at 2.96 and 2 at 2.97 Å) and 3 S at 3.02 Å [LaP₃S₃ octahedron]", "La3": "3 S (2 at 3.00 and 1 at 3.03 Å), 1 P at 3.00 Å and 2 Ge at 3.00 Å [LaS₃P, with angles of 90 and 180°]", "Ge": "6 La at 3.00 Å [octahedron]", "P": "6 La at 2.96 to 3.00 Å", "S1 and S2": "6 La at 3.00 to 3.03 Å"}, "lowest_mixture_of_other_formulas": [{"formula": "La3GeS2", "space_group": "Immm", "share_of_atoms": 0.5, "formation_energy_eV_per_atom": -2.019, "structure_is_by_analogy": true}, {"formula": "La3P2S", "space_group": "Immm", "share_of_atoms": 0.5, "formation_energy_eV_per_atom": -2.094, "structure_is_from": "Alexandria"}], "energy_above_that_mixture_meV_per_atom": 11}, "notes_on_the_results": {"notes": ["Through its 2 P and 3 S, La1 shares edges with 8 La, and corners with 9 La (La–P/S–La 89 to 180°). Through its 3 P and 3 S, La2 shares edges with 12 La, and corners with 6 La (La–P/S–La 179 to 180°). Through its 1 P and 3 S, La3 shares edges with 5 La, and corners with 10 La (La–P/S–La 89 to 180°). That count leaves out Ge.", "The formation energy is relative to double hcp La, diamond Ge, black P (measured enthalpies usually start from red P or else from white P, which lies higher) and orthorhombic S₈.", "No lower state came from starting with parallel spins."], "on_the_method": {"known_error": "On compounds with a large volume per atom in our tests, it missed measured formation enthalpies by 0.06 eV per atom and volumes by 1.7% on average. Its competing phases and elements may have used any of our builds. Put on one zero, their energies agreed within 0.13 meV per atom in nine of ten, but about one magnetic run in fifty ended in another state."}}, "run_times": {"relaxation_and_ground_state": ["The learned potential PET-MAD, first guess at the structure, which DFT may not use (12 atoms): 10 s on 4 vCPUs (AMD EPYC).", "r²SCAN+rVV10 single point (12 atoms, 36 k-points, spin-polarised): 21 s on 4 vCPUs (AMD EPYC).", "r²SCAN+rVV10 single point, 4 runs (12 atoms): from 8 s (120 k-points, light settings) to 17 s (288 k-points) on 16 vCPUs (AMD EPYC), summing to 50 s.", "r²SCAN+rVV10 relaxation (12 atoms, 135 k-points, 5 steps): 17 s on 16 vCPUs (AMD EPYC).", "r²SCAN+rVV10 single point with band energies (12 atoms, 162 k-points, bands at 225 k-points): 21 s on 16 vCPUs (AMD EPYC).", "Together these used 26 vCPU-minutes."]}}